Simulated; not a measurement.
{"formula": "CaV3(P2O7)2", "space_group": "P2_1/c", "property": "effective masses", "method": {"name": "r²SCAN+U without spin–orbit coupling or phonons, as the bare bands' conductivity masses, averaged over each edge's carriers at 300 K", "program": "The DFT code and BoltzTraP2 26.3.1"}, "notes": ["A carrier's mass is the harmonic mean over directions.", "The distance to the next band is the least at one k-point, among the states within 0.1 eV of the edge.", "The moments are held in their order, which a real crystal may have lost at 300 K. Another order, even of nearly the same energy, can halve or double a heavy mass.", "Values are capped at 50 mₑ. A heavier mass is only rough, and the interpolation's noise can make it far too light.", "These masses can depend strongly on the U, and with the same U two codes differed by a quarter in one of our tests. Real carriers in such a crystal may hop as small polarons, which are left out.", "The remaining notes are on the crystal's structure and ground state.", "In our tests on oxides, the gap in r²SCAN with a U missed measured ones by 0.5 eV on average, and was about as often too wide as too narrow.", "r²SCAN+U can choose the wrong magnetic order, or give one to a crystal that really has none."], "caution": "Some of these results are doubtful; see the notes after them.", "structure": {"cell": {"a": 7.47, "b": 7.665, "c": 9.549, "beta": 111.51}, "sites": [["Ca", "2a", 0, 0, 0], ["V", "2b", 0.5, 0, 0], ["V", "4e", 0.3155, 0.1311, 0.4753], ["P", "4e", 0.0956, 0.0662, 0.7045], ["P", "4e", 0.3716, 0.7056, 0.1885], ["O", "4e", 0.1052, 0.5267, 0.802], ["O", "4e", 0.1192, 0.1949, 0.5923], ["O", "4e", 0.1704, 0.6206, 0.1736], ["O", "4e", 0.2226, 0.1149, 0.8686], ["O", "4e", 0.3206, 0.6225, 0.6052], ["O", "4e", 0.4642, 0.5805, 0.1115], ["O", "4e", 0.4824, 0.7164, 0.357]], "relaxed_in": "r²SCAN+U (U = 1 eV on V)", "starting_structure": "a calculated one from the Alexandria database"}, "values": {"electron_mass_mₑ": 0.56, "electron_masses_by_direction_mₑ": {"along b": 0.57, "across that direction": 0.56}, "electron_density_of_states_mass_mₑ": 0.55, "effective_density_of_conduction_states_at_300_K_per_cm3": 1e+19, "distance_to_the_next_conduction_band_of_its_spin_eV": 0.29, "hole_mass_mₑ": "over 50", "hole_masses_by_direction_mₑ": {"at 3° from c": "over 50", "along b": "over 50", "at 3° from the normal to the bc plane": "over 50"}, "hole_density_of_states_mass_mₑ": 24, "effective_density_of_valence_states_at_300_K_per_cm3": 2.9e+21, "distance_to_the_next_valence_band_of_its_spin_eV": 0.0}, "ground_state": {"method": "r²SCAN+U", "program": "dft", "energy_above_hull_meV_per_atom": 3, "magnetic_order": "antiferromagnetic"}, "notes_on_the_results": {"notes": ["Holes: 63 mₑ at 3° from c, 570 along b and 680 at 3° from the normal to the bc plane, with a harmonic mean of 160. Their density-of-states mass, with all bands and valleys, is 23.5 mₑ. At the edge's own wavevector, the next band of its spin lies 0.03 eV lower. Among the states within 0.1 eV of the edge, that vertical distance falls to zero.", "The magnetic cell is twice as large as the crystal's primitive cell. That folds the bands, so the next band can be the same one, brought from another wavevector.", "A check of the slopes at some points suggests that the interpolation makes the holes about 8% too heavy."], "on_the_method": {"known_error": "We have no test on magnets or on bands as narrow as its holes', whose masses depend strongly on the functional and the U, and whose real carriers often hop as small polarons."}}, "run_times": {"this_property": ["r²SCAN+U single point with band energies, 5 runs (88 atoms, 40 k-points, spin-polarised): from 2.8 min (bands at 22 k-points) to 31 min (bands at 320 k-points) on 16 vCPUs (AMD EPYC), summing to 85 min.", "BoltzTraP2, band interpolation and Boltzmann transport (88 atoms, 38 bands, 245 irreducible k-points): 6 s on 4 vCPUs (Intel Xeon).", "Together these used 23 vCPU-hours."]}}